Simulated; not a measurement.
{"series": "Ir(CH2CHCH2)(CH2CHCH)* → Ir(CH2CHCH2)* + CH2CHCH*, on the clean faces of conductors", "what_changes": "the face", "about": "These values are gathered from the members' own records, and the series may have further members that aren't given here. A pair of members is compared in the methods that have both. The methods disagree on it if two put it in opposite orders, each by more than any stated margin, and it's otherwise too close to tell if one is within that margin. Signs are counted likewise. A percentage is null where the mean size is within the margin. Agreement between methods doesn't show that they're right.", "quantities": [{"quantity": "the reaction's energy, in eV", "methods_and_checks": ["Plane-wave PAW DFT. rev-vdW-DF2 made the structures and vibrations, from starts that learned potentials proposed, and r²SCAN+rVV10, optB88-vdW and RPBE are single points on those structures. optB88-vdW is close kin to rev-vdW-DF2, so their agreement shows little, and RPBE has no dispersion, so it binds large fragments too weakly. A star marks what is adsorbed. Each fragment is alone in its cell on a clean face, where a film that grows is crowded and rough. Energies are electronic, with no zero-point energy unless they say so. Against 9 binding energies of H, O and small molecules on Ru, Rh and Ir, derived from measurements, the mean absolute error was 0.33 eV (29% of the mean size) in rev-vdW-DF2, 0.49 (43%) in r²SCAN+rVV10, 0.33 (29%) in optB88-vdW and 0.29 (25%) in RPBE. In rev-vdW-DF2, all of them were too strong. RPBE's error is mostly that of NH₃ and two alkanes, which it binds too weakly or not at all. In rev-vdW-DF2, 7 differences between them of over 0.2 eV (0.61 on average) were 25% off, and 100% had the right sign. So rev-vdW-DF2 missed our pass mark (0.2 eV and 25%, with differences under 50% off and 85% right in sign). Trends between faces are barely tested. No measured case had a halogen, a precursor or a large ligand, or was on Mo or a compound. In all 26 whole reactions that were checked against tabulated enthalpies (of metal halides, carbonyls and RuO₄), all four methods put the way from the gaseous precursor to the film too far uphill, by a mean 1.6 to 1.9 eV a molecule (47% to 57% of the mean size). Their spread doesn't show this error, and how it's shared among the steps is unknown."], "members": [{"member": "Ir(100)", "rev-vdW-DF2": -0.19, "r²SCAN+rVV10": -0.32, "optB88-vdW": -0.12, "RPBE": 0.05}, {"member": "Ir(111)", "rev-vdW-DF2": 0.07, "r²SCAN+rVV10": 0.1, "optB88-vdW": 0.12, "RPBE": -0.21}, {"member": "Ir(211)", "rev-vdW-DF2": -0.39, "r²SCAN+rVV10": -0.39, "optB88-vdW": -0.42, "RPBE": -0.6}, {"member": "IrAl(110)", "rev-vdW-DF2": 0.89, "r²SCAN+rVV10": 0.96, "optB88-vdW": 0.81, "RPBE": 0.68}, {"member": "IrSi(011)", "rev-vdW-DF2": -0.38, "r²SCAN+rVV10": -0.4, "optB88-vdW": -0.46, "RPBE": -0.58}]}, {"quantity": "the barrier, as the rise from the reactants to the highest of them, the top and the products, in eV"}]}